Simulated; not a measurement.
{"formula": "Ir3InGa2", "space_group": "P4/mmm", "property": "orbital make-up of the electronic states", "method": {"name": "r²SCAN, with Löwdin's projections of the states", "program": "our DFT code", "known_error": "In our tests on 61 crystals, our DFT code and VASP agreed within 0.05 eV on a centre and 1 point on a share nine times in ten, but another choice of orbitals often changes a share by 10 to 60% of itself, and typically moves a centre by 0.1 eV, or by 0.3 for an early metal's d and 0.7 for a metal's p."}, "notes": ["Our DFT code projects the states on free atoms' orbitals, made orthogonal by Löwdin's method, and our own script averages over energy, so counts and shares are approximate.", "A shell's centre is the mean energy of the middle 80% of its filled states, over all its element's atoms, and its marks are the means around their 10% and 90% points. Its count includes its share of the bonds, so a formally empty shell has one too.", "Energies are from the Fermi level, and states are counted down to −12 eV, or −17 for In 5s, In 5p, Ga 4s and Ga 4p. A shell may have gaps between its marks, so its centre is a mean and needn't be a level. Weight in a distant band can pull a mark far out, and the centre too.", "Densities of states are of both spins, and are converged to about 5%, except beside narrow peaks and in dips. Those at the Fermi level are averaged over about 0.1 eV, so beside a steep edge they take in its tail.", "The rest of the states lies in shells that aren't named, such as most elements' outer s, or in no orbital, as between the atoms. Most metals' empty p shells aren't projected on, so their neighbours' counts and shares take in part of that weight.", "These states are calculated without spin–orbit coupling, which would split In 5p and Ir 5d."], "values": {"filled_shells": {"Ir 5d": {"electrons_per_atom": 8.1, "centre_eV": -3.02, "lower_mark_eV": -5.8, "upper_mark_eV": -1.1}, "In 5s": {"electrons_per_atom": 0.9, "centre_eV": -7.36, "lower_mark_eV": -10.1, "upper_mark_eV": -4.2}, "In 5p": {"electrons_per_atom": 2.1, "centre_eV": -4.72, "lower_mark_eV": -8.9, "upper_mark_eV": -1.4}, "Ga 4s": {"electrons_per_atom": 1.0, "centre_eV": -8.38, "lower_mark_eV": -10.9, "upper_mark_eV": -4.9}, "Ga 4p": {"electrons_per_atom": 2.2, "centre_eV": -5.15, "lower_mark_eV": -9.3, "upper_mark_eV": -1.8}}, "states_at_the_fermi_level_per_eV_per_atom": 0.29, "mean_states_per_eV_per_atom_in_ranges_from_the_fermi_level": {"−1.5 to 0 eV": 0.57, "−0.3 to 0 eV": 0.31, "0 to 0.3 eV": 0.25, "0 to 1.5 eV": 0.36}, "shares_at_the_fermi_level_percent": {"Ir 5d": 68, "Ga 4p": 10, "In 5p": 7, "Ga 4s": 3, "In 5s": 1, "the rest": 10}, "states_at_the_fermi_level_per_eV_per_atom_of_its_element": {"Ir 5d": 0.39, "In 5s": 0.025, "In 5p": 0.11, "Ga 4s": 0.025, "Ga 4p": 0.09}}, "structure": {"cell": {"a": 2.988, "c": 9.964}, "sites": [["Ir", "1a", 0, 0, 0], ["Ir", "2g", 0, 0, 0.3059], ["In", "1d", 0.5, 0.5, 0.5], ["Ga", "2h", 0.5, 0.5, 0.1582]], "relaxed_in": "r²SCAN", "starting_structure": "a calculated one from the Alexandria database"}, "ground_state": {"method": "r²SCAN", "program": "our DFT code", "energy_above_hull_meV_per_atom": 14, "magnetic_order": "none"}, "notes_on_the_results": {"notes": ["Within 1.5 eV of the Fermi level the density of states, per eV and atom and averaged over about 0.1 eV, is highest (1.14) at the lower end of that range. Within 1.5 eV of the Fermi level it is lowest (0.20) at +0.70 eV."]}, "run_times": {"this_property": ["Our DFT code, r²SCAN single point with density of states (6 atoms, 576 k-points, 3,388-point k-mesh for the density of states): 35 s on 4 vCPUs (AMD EPYC)."]}}